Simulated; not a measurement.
{"formula": "C16H28N6O18P4Zn2", "space_group": "P-1", "property": "refractive index and optical absorption", "method": {"name": "r²SCAN+rVV10 by independent particles, moved to HSE06's gap, without excitons, local fields, phonons or spin–orbit coupling", "program": "dft", "known_error": "In our tests on 54 crystals with direct gaps over 1.2 eV, it missed the refractive index measured below the gap by 3% on average, while Abbe numbers were about a quarter too high, and absorption near the edge was often only half the measured."}, "notes": ["Local fields would lower the index and the absorption most for light polarised perpendicular to its chains.", "Coordinates of k are in the reciprocal axes of the conventional cell.", "The remaining notes are on the crystal's structure and ground state.", "The gap in r²SCAN+rVV10 is typically 20 to 30% too narrow, by our tests."], "values": {"refractive_index_at_long_wavelengths": 1.63, "electronic_permittivity": 2.66, "refractive_index_at_589_nm": 1.65, "refractive_index_at_589_nm_by_polarisation": {"at 14° from a": 1.59, "at 37° from c": 1.66, "at 45° from b": 1.69}, "birefringence_at_long_wavelengths": 0.094, "birefringence_at_589_nm": 0.1, "abbe_number": 57, "onset_of_direct_absorption_at_1_per_μm_eV": 5.68, "onset_above_band_gap_eV": 0.26, "onset_of_direct_absorption_at_10_per_μm_eV": 6.42, "direct_absorption_at_589_nm_per_μm": 0, "efficiency_of_an_ideal_solar_cell_0.5_μm_thick_by_direct_absorption_percent": 0.0}, "structure": {"cell": {"a": 8.77, "b": 8.834, "c": 10.054, "alpha": 76.34, "beta": 71.02, "gamma": 68.49}, "sites": [["N", "2i", 0.0154, 0.1534, 0.2109], ["N", "2i", 0.1527, 0.0541, 0.0133], ["N", "2i", 0.447, 0.4946, 0.1501], ["H", "2i", 0.0345, 0.5916, 0.8675], ["H", "2i", 0.0272, 0.7671, 0.5983], ["H", "2i", 0.0394, 0.9662, 0.5874], ["H", "2i", 0.1104, 0.8934, 0.2098], ["H", "2i", 0.1388, 0.2804, 0.8733], ["H", "2i", 0.2196, 0.9658, 0.941], ["H", "2i", 0.2485, 0.5907, 0.0499], ["H", "2i", 0.2709, 0.3898, 0.1455], ["H", "2i", 0.3488, 0.5218, 0.6319], ["H", "2i", 0.3738, 0.389, 0.8776], ["H", "2i", 0.3842, 1.0167, 0.3607], ["H", "2i", 0.3747, 0.5469, 0.2435], ["H", "2i", 0.4619, 0.7229, 0.0359], ["H", "2i", 0.4686, 0.6193, 0.8248], ["Zn", "2i", 0.2854, 0.2586, 0.5373], ["C", "2i", 0.0229, 0.285, 0.1062], ["C", "2i", 0.0233, 0.4814, 0.4233], ["C", "2i", 0.0734, 0.8404, 0.6394], ["C", "2i", 0.095, 0.0152, 0.1518], ["C", "2i", 0.1089, 0.222, 0.9813], ["C", "2i", 0.2671, 0.7705, 0.6141], ["C", "2i", 0.3391, 0.4713, 0.074], ["C", "2i", 0.4505, 0.3981, 0.9397], ["P", "2i", 0.3407, 0.8951, 0.6903], ["P", "2i", 0.3624, 0.764, 0.4215], ["O", "2i", 0.0764, 0.4345, 0.6512], ["O", "2i", 0.1581, 0.3663, 0.3855], ["O", "2i", 0.2298, 0.073, 0.6675], ["O", "2i", 0.2772, 0.678, 0.3704], ["O", "2i", 0.3146, 0.8263, 0.847], ["O", "2i", 0.3192, 0.9481, 0.3502], ["O", "2i", 0.3153, 0.61, 0.6895], ["O", "2i", 0.4463, 0.3173, 0.6], ["O", "2i", 0.4702, 0.1323, 0.3826]], "relaxed_in": "r²SCAN+rVV10", "starting_structure": "a measured one from the Crystallography Open Database"}, "ground_state": {"method": "r²SCAN+rVV10", "program": "dft", "energy_above_hull_meV_per_atom": 198, "magnetic_order": "none"}, "notes_on_the_results": {"notes": ["Every transition is moved up by 1.37 eV, which makes the least direct gap 5.44 eV, as in HSE06. The band gap in HSE06 is 5.42 eV, and without phonons nothing is absorbed between the two.", "The transition across r²SCAN+rVV10's least direct gap, at the zone-boundary point k = (0, 0.5, 0.5), is forbidden or nearly so: its Kane energy 2|p|²/m is under 0.01 eV. The first transition at that point whose mean Kane energy is 1 eV or more lies 1.37 eV higher.", "Some polarisation reaches 1 per μm at 5.67 eV, and each has done so by 5.76 eV. But they don't all reach it at once until 6.48 eV.", "Up to 12 eV, the mean ε₂, smoothed by 0.1 eV, has peaks of 1.5 at 6.9 eV, 1.9 at 7.3 eV, 1.7 at 9.4 eV and 2.1 at 10.6 eV.", "The onsets share the error of HSE06's gap. In our tests on crystals other than halides to which it gave 4 to 6 eV, HSE06 missed 14 measured band gaps by 0.4 eV on average, nearly always too narrow, and 28 edges of absorption by as much, either way."]}, "run_times": {"this_property": ["HSE06 single point with band energies (74 atoms, 12 k-points, bands at 6 k-points): 42 s on 32 vCPUs (AMD EPYC).", "r²SCAN+rVV10 single point with independent-particle optics (74 atoms, 36 k-points, 307 bands, k·p interpolation between the k-points): 73 s on 16 vCPUs (AMD EPYC).", "r²SCAN+rVV10 single point with independent-particle optics (74 atoms, 36 k-points, 1 k-point for the optics, 109 empty bands): 57 s on 16 vCPUs (AMD EPYC).", "Together these used 57 vCPU-minutes."]}}